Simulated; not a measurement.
{"series": "On LaF₃(0001), SiCl₄ hands one Cl after another to one La atom", "what_changes": "the number that the atom has already", "about": "These values are gathered from the members' own records, and the series may have further members that aren't given here. A pair of members is compared in the methods that have both. The methods disagree on it if two put it in opposite orders, each by more than any stated margin, and it's otherwise too close to tell if one is within that margin. Signs are counted likewise. A percentage is null where the mean size is within the margin. Agreement between methods doesn't show that they're right.", "quantities": [{"quantity": "the barrier from the lowest earlier minimum on the surface to the saddle, in eV", "methods_and_checks": ["A model of a step in thermal atomic layer etching. Materials and reagents are varied systematically, so this pair needn't be a known or workable etch. A star marks what is bound to the surface. Each gas is the one written molecule, though some would condense or form dimers, as those of Al and Ga do strongly. Plane-wave PAW DFT on slabs in the DFT code, with no zero-point terms. A learned potential proposed the structures, r²SCAN+rVV10 converged them, and any other method is a single point on those. This sort missed our check against the temperatures at which chlorosilanes begin to exchange Cl for F on fluoride powders, which tests only an order. Over 14 cases, the path's highest point over the free reagent in r²SCAN+rVV10 put 16 of 22 like pairs (73%) in the measured order, where the mark was 75% and chance gives 50%. No other reagent or sort of surface was tested. Si(CH₃)₄, which doesn't react, lay above SiCl₄ on 5 of the 5 fluorides that have both values, where the mark was 5 of 6. No single step's measured barrier was found. RPBE has no dispersion term, so can put a state that dispersion binds, as it does a large adsorbed molecule, far too high. The methods' agreement is therefore also counted without it. A search with twice the effort and another seed led DFT to a highest saddle or a product over 0.1 eV lower in 8 of 28 repeated cases (by up to 1.19 eV), and to another sort of outcome in 3. On bare oxides alone, it found a lower one in 4 of 7. "], "members": [{"member": "0", "note": "F* + SiCl₄ → Cl* + SiFCl₃. Si goes to a bridging F of the same La atom. Its own record lists a doubt.", "r²SCAN+rVV10": 0.37, "HSE06-D3(BJ)": 0.36, "rev-vdW-DF2": 0.4, "RPBE": 0.68, "ωB97M-V": 0.39}, {"member": "1", "note": "F* + SiCl₄ → Cl* + SiFCl₃. Si goes to a bridging F of the same La atom. Its own record lists a doubt. It counts from the gas bound at another site.", "r²SCAN+rVV10": 0.41, "HSE06-D3(BJ)": 0.41, "rev-vdW-DF2": 0.51, "RPBE": 0.84, "ωB97M-V": 0.39}, {"member": "2", "note": "F* + SiCl₄ → Cl* + SiFCl₃. Si goes to a bridging F of the same La atom. The Si–F bond forms before the path's start. A rough scan in DFT found no higher saddle on the way into that adduct. No path was converged up to one of its minima, so a higher saddle may lie there. The forms with several ligands are from one search alone. Its own record lists a doubt.", "r²SCAN+rVV10": 0.63, "HSE06-D3(BJ)": 0.59, "rev-vdW-DF2": 0.7, "RPBE": 0.99, "ωB97M-V": 0.61}], "agreement": {"margin": 0.03, "all methods but RPBE": {"on_each_member's_sign": {"agree": 3, "disagree": 0}, "on_each_pair's_order": {"agree": 2, "disagree": 0, "too_close_to_tell": 1}}, "all methods": {"on_each_member's_sign": {"agree": 3, "disagree": 0}, "on_each_pair's_order": {"agree": 2, "disagree": 0, "too_close_to_tell": 1}}, "HSE06-D3(BJ) against r²SCAN+rVV10": {"on_each_member's_sign": {"agree": 3, "disagree": 0}, "on_each_pair's_order": {"agree": 3, "disagree": 0}, "mean_difference": -0.0167, "mean_absolute_difference_as_percent_of_the_mean_size": 3.5, "mean_absolute_difference_in_changes_between_members_as_percent_of_their_mean_size": 15.4}, "rev-vdW-DF2 against r²SCAN+rVV10": {"on_each_member's_sign": {"agree": 3, "disagree": 0}, "on_each_pair's_order": {"agree": 3, "disagree": 0}, "mean_difference": 0.0667, "mean_absolute_difference_as_percent_of_the_mean_size": 14.2, "mean_absolute_difference_in_changes_between_members_as_percent_of_their_mean_size": 26.9}, "ωB97M-V against r²SCAN+rVV10": {"on_each_member's_sign": {"agree": 3, "disagree": 0}, "on_each_pair's_order": {"agree": 2, "disagree": 0, "too_close_to_tell": 1}, "mean_difference": -0.00667, "mean_absolute_difference_as_percent_of_the_mean_size": 4.3, "mean_absolute_difference_in_changes_between_members_as_percent_of_their_mean_size": 15.4}, "RPBE against r²SCAN+rVV10": {"on_each_member's_sign": {"agree": 3, "disagree": 0}, "on_each_pair's_order": {"agree": 3, "disagree": 0}, "mean_difference": 0.367, "mean_absolute_difference_as_percent_of_the_mean_size": 78.0, "mean_absolute_difference_in_changes_between_members_as_percent_of_their_mean_size": 46.2}}}, {"quantity": "the saddle's energy from the gas, in eV", "methods_and_checks": ["A model of a step in thermal atomic layer etching. Materials and reagents are varied systematically, so this pair needn't be a known or workable etch. A star marks what is bound to the surface. Each gas is the one written molecule, though some would condense or form dimers, as those of Al and Ga do strongly. Plane-wave PAW DFT on slabs in the DFT code, with no zero-point terms. A learned potential proposed the structures, r²SCAN+rVV10 converged them, and any other method is a single point on those. This sort missed our check against the temperatures at which chlorosilanes begin to exchange Cl for F on fluoride powders, which tests only an order. Over 14 cases, the path's highest point over the free reagent in r²SCAN+rVV10 put 16 of 22 like pairs (73%) in the measured order, where the mark was 75% and chance gives 50%. No other reagent or sort of surface was tested. Si(CH₃)₄, which doesn't react, lay above SiCl₄ on 5 of the 5 fluorides that have both values, where the mark was 5 of 6. No single step's measured barrier was found. RPBE has no dispersion term, so can put a state that dispersion binds, as it does a large adsorbed molecule, far too high. The methods' agreement is therefore also counted without it. A search with twice the effort and another seed led DFT to a highest saddle or a product over 0.1 eV lower in 8 of 28 repeated cases (by up to 1.19 eV), and to another sort of outcome in 3. On bare oxides alone, it found a lower one in 4 of 7. "], "members": [{"member": "0", "note": "F* + SiCl₄ → Cl* + SiFCl₃. Si goes to a bridging F of the same La atom. Its own record lists a doubt.", "r²SCAN+rVV10": -0.26, "HSE06-D3(BJ)": -0.4, "rev-vdW-DF2": -0.04, "RPBE": 0.99, "ωB97M-V": -0.31}, {"member": "1", "note": "F* + SiCl₄ → Cl* + SiFCl₃. Si goes to a bridging F of the same La atom. Its own record lists a doubt.", "r²SCAN+rVV10": -0.24, "HSE06-D3(BJ)": -0.35, "rev-vdW-DF2": 0.0, "RPBE": 1.21, "ωB97M-V": -0.29}, {"member": "2", "note": "F* + SiCl₄ → Cl* + SiFCl₃. Si goes to a bridging F of the same La atom. The Si–F bond forms before the path's start. A rough scan in DFT found no higher saddle on the way into that adduct. No path was converged up to one of its minima, so a higher saddle may lie there. The forms with several ligands are from one search alone. Its own record lists a doubt.", "r²SCAN+rVV10": -0.02, "HSE06-D3(BJ)": -0.17, "rev-vdW-DF2": 0.19, "RPBE": 1.39, "ωB97M-V": -0.07}], "agreement": {"margin": 0.03, "all methods but RPBE": {"on_each_member's_sign": {"agree": 1, "disagree": 1, "too_close_to_tell": 1}, "on_each_pair's_order": {"agree": 2, "disagree": 0, "too_close_to_tell": 1}}, "all methods": {"on_each_member's_sign": {"agree": 0, "disagree": 3}, "on_each_pair's_order": {"agree": 2, "disagree": 0, "too_close_to_tell": 1}}, "HSE06-D3(BJ) against r²SCAN+rVV10": {"on_each_member's_sign": {"agree": 2, "disagree": 0, "too_close_to_tell": 1}, "on_each_pair's_order": {"agree": 2, "disagree": 0, "too_close_to_tell": 1}, "mean_difference": -0.133, "mean_absolute_difference_as_percent_of_the_mean_size": 76.9, "mean_absolute_difference_in_changes_between_members_as_percent_of_their_mean_size": 16.7}, "rev-vdW-DF2 against r²SCAN+rVV10": {"on_each_member's_sign": {"agree": 1, "disagree": 0, "too_close_to_tell": 2}, "on_each_pair's_order": {"agree": 2, "disagree": 0, "too_close_to_tell": 1}, "mean_difference": 0.223, "mean_absolute_difference_as_percent_of_the_mean_size": 128.8, "mean_absolute_difference_in_changes_between_members_as_percent_of_their_mean_size": 12.5}, "ωB97M-V against r²SCAN+rVV10": {"on_each_member's_sign": {"agree": 2, "disagree": 0, "too_close_to_tell": 1}, "on_each_pair's_order": {"agree": 2, "disagree": 0, "too_close_to_tell": 1}, "mean_difference": -0.05, "mean_absolute_difference_as_percent_of_the_mean_size": 28.8, "mean_absolute_difference_in_changes_between_members_as_percent_of_their_mean_size": 0.0}, "RPBE against r²SCAN+rVV10": {"on_each_member's_sign": {"agree": 0, "disagree": 2, "too_close_to_tell": 1}, "on_each_pair's_order": {"agree": 2, "disagree": 0, "too_close_to_tell": 1}, "mean_difference": 1.37, "mean_absolute_difference_as_percent_of_the_mean_size": 790.4, "mean_absolute_difference_in_changes_between_members_as_percent_of_their_mean_size": 83.3}}}, {"quantity": "the adsorption energy, in eV", "methods_and_checks": ["A model of a step in thermal atomic layer etching. Materials and reagents are varied systematically, so this pair needn't be a known or workable etch. A star marks what is bound to the surface. Each gas is the one written molecule, though some would condense or form dimers, as those of Al and Ga do strongly. Plane-wave PAW DFT on slabs in the DFT code, with no zero-point terms. A learned potential proposed the structures, r²SCAN+rVV10 converged them, and any other method is a single point on those. This sort missed our check against the temperatures at which chlorosilanes begin to exchange Cl for F on fluoride powders, which tests only an order. Over 14 cases, the path's highest point over the free reagent in r²SCAN+rVV10 put 16 of 22 like pairs (73%) in the measured order, where the mark was 75% and chance gives 50%. No other reagent or sort of surface was tested. Si(CH₃)₄, which doesn't react, lay above SiCl₄ on 5 of the 5 fluorides that have both values, where the mark was 5 of 6. No single step's measured barrier was found. RPBE has no dispersion term, so can put a state that dispersion binds, as it does a large adsorbed molecule, far too high. The methods' agreement is therefore also counted without it. A search with twice the effort and another seed led DFT to a highest saddle or a product over 0.1 eV lower in 8 of 28 repeated cases (by up to 1.19 eV), and to another sort of outcome in 3. On bare oxides alone, it found a lower one in 4 of 7. "], "members": [{"member": "0", "note": "F* + SiCl₄ → Cl* + SiFCl₃. The gas is bound as an adduct, by its Si to the surface's F. Its own record lists a doubt.", "r²SCAN+rVV10": -0.63, "HSE06-D3(BJ)": -0.76, "rev-vdW-DF2": -0.42, "RPBE": 0.73, "ωB97M-V": -0.7}, {"member": "1", "note": "F* + SiCl₄ → Cl* + SiFCl₃. Its own record lists a doubt.", "r²SCAN+rVV10": -0.65, "HSE06-D3(BJ)": -0.76, "rev-vdW-DF2": -0.51, "RPBE": 0.37, "ωB97M-V": -0.68}, {"member": "2", "note": "F* + SiCl₄ → Cl* + SiFCl₃. The forms with several ligands are from one search alone. Its own record lists a doubt.", "r²SCAN+rVV10": -0.65, "HSE06-D3(BJ)": -0.76, "rev-vdW-DF2": -0.51, "RPBE": 0.4, "ωB97M-V": -0.68}], "agreement": {"margin": 0.03, "all methods but RPBE": {"on_each_member's_sign": {"agree": 3, "disagree": 0}, "on_each_pair's_order": {"agree": 0, "disagree": 0, "too_close_to_tell": 3}}, "all methods": {"on_each_member's_sign": {"agree": 0, "disagree": 3}, "on_each_pair's_order": {"agree": 0, "disagree": 0, "too_close_to_tell": 3}}, "HSE06-D3(BJ) against r²SCAN+rVV10": {"on_each_member's_sign": {"agree": 3, "disagree": 0}, "on_each_pair's_order": {"agree": 0, "disagree": 0, "too_close_to_tell": 3}, "mean_difference": -0.117, "mean_absolute_difference_as_percent_of_the_mean_size": 18.1, "mean_absolute_difference_in_changes_between_members_as_percent_of_their_mean_size": null}, "rev-vdW-DF2 against r²SCAN+rVV10": {"on_each_member's_sign": {"agree": 3, "disagree": 0}, "on_each_pair's_order": {"agree": 0, "disagree": 0, "too_close_to_tell": 3}, "mean_difference": 0.163, "mean_absolute_difference_as_percent_of_the_mean_size": 25.4, "mean_absolute_difference_in_changes_between_members_as_percent_of_their_mean_size": null}, "ωB97M-V against r²SCAN+rVV10": {"on_each_member's_sign": {"agree": 3, "disagree": 0}, "on_each_pair's_order": {"agree": 0, "disagree": 0, "too_close_to_tell": 3}, "mean_difference": -0.0433, "mean_absolute_difference_as_percent_of_the_mean_size": 6.7, "mean_absolute_difference_in_changes_between_members_as_percent_of_their_mean_size": null}, "RPBE against r²SCAN+rVV10": {"on_each_member's_sign": {"agree": 0, "disagree": 3}, "on_each_pair's_order": {"agree": 0, "disagree": 0, "too_close_to_tell": 3}, "mean_difference": 1.14, "mean_absolute_difference_as_percent_of_the_mean_size": 177.7, "mean_absolute_difference_in_changes_between_members_as_percent_of_their_mean_size": null}}}, {"quantity": "the reaction energy, in eV", "methods_and_checks": ["A model of a step in thermal atomic layer etching. Materials and reagents are varied systematically, so this pair needn't be a known or workable etch. A star marks what is bound to the surface. Each gas is the one written molecule, though some would condense or form dimers, as those of Al and Ga do strongly. Plane-wave PAW DFT on slabs in the DFT code, with no zero-point terms. A learned potential proposed the structures, r²SCAN+rVV10 converged them, and any other method is a single point on those. This sort missed our check against the temperatures at which chlorosilanes begin to exchange Cl for F on fluoride powders, which tests only an order. Over 14 cases, the path's highest point over the free reagent in r²SCAN+rVV10 put 16 of 22 like pairs (73%) in the measured order, where the mark was 75% and chance gives 50%. No other reagent or sort of surface was tested. Si(CH₃)₄, which doesn't react, lay above SiCl₄ on 5 of the 5 fluorides that have both values, where the mark was 5 of 6. No single step's measured barrier was found. RPBE has no dispersion term, so can put a state that dispersion binds, as it does a large adsorbed molecule, far too high. The methods' agreement is therefore also counted without it. A search with twice the effort and another seed led DFT to a highest saddle or a product over 0.1 eV lower in 8 of 28 repeated cases (by up to 1.19 eV), and to another sort of outcome in 3. On bare oxides alone, it found a lower one in 4 of 7. "], "members": [{"member": "0", "note": "F* + SiCl₄ → Cl* + SiFCl₃. Its own record lists a doubt.", "r²SCAN+rVV10": -0.7, "HSE06-D3(BJ)": -0.73, "rev-vdW-DF2": -0.58, "RPBE": -0.4, "ωB97M-V": -0.74}, {"member": "1", "note": "F* + SiCl₄ → Cl* + SiFCl₃. The forms with several ligands are from one search alone. The surface after is in the lowest form that was found with the ligand on that atom, and not the path's own. Its own record lists a doubt.", "r²SCAN+rVV10": -0.68, "rev-vdW-DF2": -0.56, "RPBE": -0.35, "HSE06-D3(BJ)": -0.72, "ωB97M-V": -0.69}, {"member": "2", "note": "F* + SiCl₄ → Cl* + SiFCl₃. The forms with several ligands are from one search alone. The surface after is in the lowest form that was found with the ligand on that atom, and not the path's own. Its own record lists a doubt.", "r²SCAN+rVV10": -0.66, "rev-vdW-DF2": -0.55, "RPBE": -0.36, "HSE06-D3(BJ)": -0.7, "ωB97M-V": -0.7}], "agreement": {"margin": 0.03, "all methods but RPBE": {"on_each_member's_sign": {"agree": 3, "disagree": 0}, "on_each_pair's_order": {"agree": 0, "disagree": 0, "too_close_to_tell": 3}}, "all methods": {"on_each_member's_sign": {"agree": 3, "disagree": 0}, "on_each_pair's_order": {"agree": 0, "disagree": 0, "too_close_to_tell": 3}}, "HSE06-D3(BJ) against r²SCAN+rVV10": {"on_each_member's_sign": {"agree": 3, "disagree": 0}, "on_each_pair's_order": {"agree": 0, "disagree": 0, "too_close_to_tell": 3}, "mean_difference": -0.0367, "mean_absolute_difference_as_percent_of_the_mean_size": 5.4, "mean_absolute_difference_in_changes_between_members_as_percent_of_their_mean_size": null}, "rev-vdW-DF2 against r²SCAN+rVV10": {"on_each_member's_sign": {"agree": 3, "disagree": 0}, "on_each_pair's_order": {"agree": 0, "disagree": 0, "too_close_to_tell": 3}, "mean_difference": 0.117, "mean_absolute_difference_as_percent_of_the_mean_size": 17.2, "mean_absolute_difference_in_changes_between_members_as_percent_of_their_mean_size": null}, "ωB97M-V against r²SCAN+rVV10": {"on_each_member's_sign": {"agree": 3, "disagree": 0}, "on_each_pair's_order": {"agree": 1, "disagree": 0, "too_close_to_tell": 2}, "mean_difference": -0.03, "mean_absolute_difference_as_percent_of_the_mean_size": 4.4, "mean_absolute_difference_in_changes_between_members_as_percent_of_their_mean_size": null}, "RPBE against r²SCAN+rVV10": {"on_each_member's_sign": {"agree": 3, "disagree": 0}, "on_each_pair's_order": {"agree": 1, "disagree": 0, "too_close_to_tell": 2}, "mean_difference": 0.31, "mean_absolute_difference_as_percent_of_the_mean_size": 45.6, "mean_absolute_difference_in_changes_between_members_as_percent_of_their_mean_size": null}}}]}